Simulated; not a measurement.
{"formula": "CaV2O4", "space_group": "C222_1", "property": "dielectric response", "method": {"name": "r²SCAN+U (U = 1 eV on V) finite displacements for the vibrations and the Born charges, by forces and Berry phases, and HSE06 perturbation theory for the electronic permittivity, at 0 K, in its magnetic order and averaged over that order's domains", "program": "dft", "known_error": "In our tests of this method on magnetic insulators in which HSE06 gave a value, most of them with a U, the electronic permittivity was typically 5% from the measured one (12 crystals, whose mean errors reached 10%), and the static one typically 7% (15, many measured at room temperature, whose mean errors reached 21%)."}, "notes": ["Perturbation theory here doesn't take r²SCAN with spin, so the electronic permittivity is HSE06's, on the same structure.", "The indices and the reflectance, at normal incidence, hold well below the gap and above the vibrations, and the polarisability is by Clausius and Mossotti's relation. A single permittivity is a mean over directions, and the single index and the reflectance follow from the mean electronic permittivity. The principal indices are listed lowest first, and the birefringence is their spread.", "Tensors have x along a and y in the plane of a and b, and a Born tensor is that of the atom at its site's listed position, with a row for each direction of the field. An element's sites are numbered in the structure's order.", "The listed frequencies are harmonic, at Γ and transverse, with each degenerate set given once. Stability away from Γ wasn't calculated.", "The static permittivity is for a cell that keeps its shape, so it leaves out any part from a piezoelectric strain.", "The remaining notes are on the crystal's structure and ground state.", "In our tests on oxides, the gap in r²SCAN with a U missed measured ones by 0.5 eV on average, and was about as often too wide as too narrow.", "r²SCAN+U can choose the wrong magnetic order, or give one to a crystal that really has none.", "With a U, an order of the d orbitals can distort a crystal far more than it really does."], "caution": "Some of these results are doubtful; see the notes after them.", "structure": {"cell": {"a": 3.031, "b": 9.789, "c": 9.98}, "sites": [["Ca", "4b", 0, 0.1142, 0.25], ["V", "8c", 0.0014, 0.3678, 0.0687], ["O", "4a", 0.9737, 0, 0], ["O", "4b", 0, 0.4363, 0.25], ["O", "8c", 0.0108, 0.2686, 0.8929]], "relaxed_in": "r²SCAN+U (U = 1 eV on V)", "starting_structure": "a calculated one from the Open Quantum Materials Database"}, "values": {"static_permittivity": 15.0, "electronic_permittivity": 4.93, "ionic_permittivity": 10.1, "refractive_index": 2.22, "principal_refractive_indices": [2.163, 2.173, 2.324], "birefringence": 0.161, "reflectance_below_the_gap": 0.144, "electronic_polarisability_Å3_per_formula_unit": 10.0, "static_permittivity_tensor": [[12.9, 0, 0], [0, 15.1, 0], [0, 0, 17.2]], "electronic_permittivity_tensor": [[4.72, 0, 0], [0, 4.68, 0], [0, 0, 5.4]], "born_charges_e": [{"site": "Ca", "mean": 2.56, "tensor": [[2.41, 0, 0.06], [0, 2.71, 0], [0.02, 0, 2.55]]}, {"site": "V", "mean": 3.51, "tensor": [[3.42, 0.51, -0.27], [0.62, 3.33, 0.59], [-0.11, 0.58, 3.78]]}, {"site": "O1", "mean": -2.48, "tensor": [[-2.92, 0, 0], [0, -2.56, 0.6], [0, 1.18, -1.96]]}, {"site": "O2", "mean": -2.18, "tensor": [[-1.44, 0, 0.14], [0, -1.98, 0], [-0.33, 0, -3.11]]}, {"site": "O3", "mean": -2.46, "tensor": [[-2.44, 0.07, 0.07], [0, -2.41, -0.25], [0.09, -0.59, -2.51]]}], "infrared_active_frequencies_cm-1": [110, 162, 207, 208, 218, 226, 227, 237, 252, 277, 330, 340, 346, 356, 359, 389, 415, 423, 435, 445, 450, 466, 472, 473, 510, 511, 559, 609, 636, 644], "permittivity_that_each_adds": [0.57, 0.01, 0.55, 0.0, 0.36, 0.0, 0.02, 0.75, 0.03, 0.26, 0.06, 0.0, 0.15, 0.02, 0.33, 2.3, 1.85, 0.11, 0.32, 1.18, 0.23, 0.04, 0.01, 0.29, 0.0, 0.6, 0.02, 0.03, 0.0, 0.0], "other_optical_frequencies_cm-1": [116, 185, 327, 353, 406, 423, 460, 484, 582], "highest_polar_longitudinal_frequency_cm-1": 724}, "ground_state": {"method": "r²SCAN+U", "program": "dft", "energy_above_hull_meV_per_atom": 9, "magnetic_order": "antiferromagnetic"}, "notes_on_the_results": {"notes": ["Of the 10.1 that the ions add to the mean permittivity, 2.30 comes from the vibration at 389 cm⁻¹ (kinetic energy 66% O and 33% V), 1.85 from that at 415 cm⁻¹ (81% O and 18% V) and 1.18 from that at 445 cm⁻¹ (69% O and 31% V). The lowest vibration that adds 0.1 or more is at 110 cm⁻¹ (50% V, 38% O and 12% Ca), and adds 0.57. The polar vibrations' mean frequency, weighted by what each adds and taken over inverse squares, is 280 cm⁻¹.", "The lowest optical vibration's kinetic energy is 50% V, 38% O and 12% Ca, and the highest one's 74% O and 26% V.", "Where the gap without exact exchange is narrow or closed, as it is here, HSE06's electronic permittivity can be far off.", "For comparison, the crystal was relaxed again and calculated wholly in PBEsol, with a U of 2.4 eV on V. Its volume there is 1.3% smaller. Its gap on the k-mesh is then 1.36 eV. That gives a mean electronic permittivity of 6.78 and a static one of 17.2, with the lowest vibration at 105 cm⁻¹. That relaxation, and any run in PBEsol with phonons or Berry phases, count in this record's times, but not in its values.", "The remaining notes are on the crystal's structure and ground state.", "The crystal's relaxation began in space group Cmcm with 14 atoms in the primitive cell, and didn't keep that symmetry.", "The crystal lies 9 meV per atom above another structure of this formula, one from the Materials Project in space group P2_1/c."]}, "run_times": {"this_property": ["r²SCAN+U finite-difference Γ-point phonons with their ground state (28 atoms, 90 k-points, spin-polarised): 47 min on 16 vCPUs (AMD EPYC).", "r²SCAN+U single point with Berry-phase polarisation, 43 runs (28 atoms, 192 k-points, spin-polarised): 71 s to 5.5 min each on 16 vCPUs, summing to 86 min.", "HSE06 single point (28 atoms, 40 k-points, spin-polarised): 18 min on 16 vCPUs (AMD EPYC).", "HSE06 DFPT permittivity and Born charges with their ground state (28 atoms, 40 k-points, further k-points of its own for the field's response, spin-polarised): 12 min on 32 vCPUs (AMD EPYC).", "PBEsol+U single point, 2 runs (28 atoms, 40 k-points, spin-polarised): 20 to 52 s each on 4 vCPUs (AMD EPYC).", "PBEsol+U search for the lowest filling of the orbitals (28 atoms, 12 k-points, spin-polarised, light settings): 2.0 min on 4 vCPUs (AMD EPYC).", "PBEsol+U relaxation, 2 runs (28 atoms, spin-polarised): 29 s (40 k-points, 8 steps) and 30 s (120 k-points, 2 steps) on 16 vCPUs.", "PBEsol+U single point with band energies, 2 runs (28 atoms, 120 k-points, spin-polarised): 38 s (bands at 48 k-points) and 62 s (bands at 94 k-points) on 16 vCPUs.", "PBEsol+U DFPT Γ-point phonons, permittivity and Born charges with their ground state (28 atoms, 90 k-points, further k-points of its own for the field's response, spin-polarised): 9.1 min on 16 vCPUs (AMD EPYC).", "Together these used 50 vCPU-hours."]}}